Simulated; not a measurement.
{"material": "amorphous Zr₄₃Ti₃₈Nb₁₉ oxide", "nominal_atomic_percent": {"Nb": 6.14, "O": 67.69, "Ti": 12.28, "Zr": 13.89}, "how_its_cells_were_made": "The learned potential PET-MAD-S 1.6 cooled 6 melts of about 99 atoms (starting temperature 3400 to 3900 K) at 76 to 86 K/ps, with its pressure corrected to DFT's, to 45% of their starting temperature, and then to 300 K in a few ps. VASP, in r²SCAN+rVV10 without spin, then relaxed each glass's atoms and volume at 0 K. Springs kept the hot anions from pairing. So fast a quench leaves more disorder than a real glass has, and the composition may really crystallise or unmix.", "cell": "Number 4 of 6. One cell's values scatter about the glass's.", "atoms_in_the_cell": {"Nb": 6, "O": 67, "Ti": 12, "Zr": 14}, "structure": {"method": "A learned potential's quench, last relaxed in r²SCAN+rVV10 by our DFT code.", "cubic_cell_side_angstrom": 10.766, "positions_angstrom": {"Nb": [[0.71, 8.86, 3.09], [7.1, 5.68, 4.98], [4.28, 8.53, 9.85], [10.02, 1.01, 5.48], [4.21, 2.65, 2.26], [8.48, 10.08, 8.94]], "O": [[2.94, 1.77, 5.03], [6.46, 6.28, 6.76], [3.38, 6.93, 2.8], [1.98, 8.56, 4.38], [3.09, 10.0, 6.27], [7.85, 7.97, 4.91], [3.44, 4.56, 7.73], [7.48, 10.1, 10.63], [0.14, 1.93, 4.17], [8.08, 4.16, 0.39], [1.07, 7.36, 6.43], [0.55, 7.27, 8.94], [8.66, 0.19, 7.06], [2.26, 2.38, 2.42], [10.52, 3.1, 1.09], [8.35, 3.03, 2.89], [2.76, 1.76, 7.93], [5.2, 1.82, 3.6], [4.46, 7.1, 0.53], [5.24, 3.94, 1.33], [8.52, 0.23, 4.52], [10.54, 3.32, 9.23], [8.07, 8.65, 7.74], [1.93, 4.75, 1.44], [4.98, 2.59, 9.67], [0.94, 9.99, 7.96], [8.18, 5.96, 3.14], [5.61, 6.54, 3.98], [5.54, 9.01, 6.18], [10.3, 7.45, 4.0], [9.66, 0.78, 9.27], [2.43, 8.39, 10.39], [4.55, 9.69, 3.56], [1.29, 10.54, 2.53], [8.93, 5.67, 8.46], [4.25, 1.28, 1.05], [0.0, 2.04, 6.96], [4.34, 10.26, 9.2], [6.29, 0.63, 5.67], [3.4, 7.69, 8.16], [6.15, 5.06, 9.37], [7.95, 7.11, 10.24], [8.02, 2.91, 8.49], [8.42, 2.46, 5.92], [7.15, 8.54, 2.25], [6.76, 0.41, 8.55], [1.05, 7.76, 1.67], [10.74, 4.55, 3.65], [9.57, 0.8, 1.12], [8.92, 5.25, 5.76], [2.02, 5.18, 4.94], [0.48, 4.88, 7.03], [10.34, 5.64, 0.37], [7.05, 1.95, 0.08], [9.54, 9.26, 2.52], [7.08, 0.55, 2.41], [2.08, 5.46, 9.81], [3.78, 6.6, 5.95], [1.15, 0.03, 10.4], [5.06, 9.48, 0.7], [0.14, 10.09, 5.34], [3.76, 4.12, 3.63], [9.8, 8.91, 9.96], [5.55, 2.63, 7.0], [1.8, 2.45, 10.46], [5.74, 7.76, 8.78], [6.59, 4.01, 4.74]], "Ti": [[9.72, 6.73, 9.81], [4.95, 7.53, 6.97], [1.54, 9.15, 6.16], [7.12, 1.77, 7.3], [8.23, 10.31, 1.59], [8.52, 7.8, 3.27], [7.13, 6.42, 8.79], [0.85, 9.1, 9.52], [4.12, 2.95, 8.09], [1.08, 4.15, 10.71], [3.72, 5.86, 4.22], [6.29, 3.72, 10.63]], "Zr": [[5.58, 0.52, 10.47], [4.31, 0.24, 5.06], [0.09, 5.91, 5.2], [1.84, 3.21, 4.25], [5.12, 8.24, 2.37], [1.02, 1.42, 8.75], [9.52, 3.84, 7.37], [9.36, 4.51, 2.16], [7.47, 9.64, 5.99], [2.5, 6.58, 0.88], [7.24, 1.91, 4.03], [2.1, 6.06, 7.77], [9.0, 2.4, 10.49], [0.88, 1.23, 1.28]]}}, "density": {"method": "The volume that VASP's r²SCAN+rVV10 gave after the learned potential's quench.", "known_error": "It was 4% from the measured density (root mean square) in 45 oxide glasses and dense films.", "g_per_cm3": 4.63}, "thermal_conductivity": {"method": "Calculated by the harmonic theory of Allen and Feldman, in r²SCAN+rVV10 without spin, by our plane-wave PAW DFT code. That relaxed the cell's atoms again at its volume, to 0.003 eV/Å, and found its force constants by perturbation theory, at 500 eV and Γ. They were interpolated to 4×4×4 wavevectors, with the long-ranged forces of the Born charges. A mode's diffusivity sums its couplings to the others by the heat flux, and we gave that sum's delta function a Gaussian's standard deviation of 1.2 meV, which is four spacings of the lower half of the modes. The modes have Bose–Einstein statistics, and the structure is frozen at every temperature. Anharmonicity, the long free paths of sound waves, any electrons' heat and a film's interfaces are left out.", "known_error": "It usually reads low, and it failed its check on films. For about 55 bulk oxide glasses at room temperature, it gave a median 0.8 of the measured value, and 0.65 to 1.1 for eight in ten. About a quarter of those were measured as diffusivities, which we multiplied by our own heat capacities. For 19 oxide and nitride films the median was 0.8 too, but that range was 0.5 to 1.6, and it predicted the changes between one laboratory's films no better than assuming none. In–Zn and In–Ga–Zn oxides read 0.45 to 0.75, and no oxide of Hf or Zr could be checked. Other temperatures are nearly unchecked, and the cold values can be much lower still, as Si₃N₄'s was at 100 K.", "at_300_k_w_per_m_k": 0.97, "along_x_y_and_z_at_300_k_w_per_m_k": [0.979, 1.05, 0.882], "by_temperature_w_per_m_k": {"100 K": 0.462, "150 K": 0.657, "200 K": 0.797, "250 K": 0.898, "300 K": 0.97, "400 K": 1.06, "500 K": 1.11, "600 K": 1.15}}, "dielectric_response": {"method": "Perturbation theory in r²SCAN+rVV10 by our DFT code, on a shifted 2×2×2 mesh, with the ions' part from the harmonic modes at Γ. One soft mode can dominate that part in a cell.", "known_error": "These weren't themselves checked against measurements. In 356 oxide cells both constants were a median 2% above those of a method in VASP, whose static constant erred by about 25% against measured oxides. That one was 1.6 to 1.8 times too high for five of nine films with much La or Zr, and only 0.4 to 0.6 of the four highest measured constants, those of Nb₂O₅, SrTa₂O₆, LaLuO₃ and a bismuth borate.", "electronic_dielectric_constant": 4.82, "static_dielectric_constant": 21.1, "mean_born_charges_e": {"Nb": 5.92, "O": -2.56, "Ti": 4.9, "Zr": 5.49}}, "run_times": ["r²SCAN+rVV10 relaxation, perturbation theory with a field and Allen–Feldman sums in our DFT code (99 atoms): 562 s on 16 vCPUs (AMD EPYC)."]}